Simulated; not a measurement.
{"formula": "AgCuIn2S4", "space_group": "I-42m", "property": "surface energy and band edges", "of": {"face": "(1 0 3)", "terminations": ["Ag, with S at 0.28 Å beneath it as cut", "S, with In at 0.50 Å beneath it as cut"]}, "method": {"name": "r²SCAN on a slab", "program": "dft"}, "notes": ["The cut breaks 3.4 Ag–S (2.55 Å), 3.4 Cu–S (2.30 Å) and 3.4 In–S (2.49 Å) bonds per nm², for the two new faces together.", "The slab's two sides differ, so its energy and stress are their means, and any pair of numbers is in the order of the terminations.", "The slab is bare and stoichiometric. A learned potential (PET-OMat) chose its cut.", "The remaining notes are on the crystal's structure and ground state.", "r²SCAN puts Cu's and Ag's filled d levels too high, so such a compound's gap is typically 0.6 to 1.1 eV too narrow, and can close."], "caution": "Some of these results are doubtful; see the notes after them.", "values": {"mean_surface_energy_J_per_m2": null, "ionisation_energy_eV": null, "electron_affinity_eV": null}, "structure": {"cell": {"a": 5.681, "c": 11.296}, "sites": [["Ag", "2a", 0, 0, 0], ["Cu", "2b", 0, 0, 0.5], ["In", "4d", 0, 0.5, 0.25], ["S", "8i", 0.2316, 0.2316, 0.3803]], "relaxed_in": "r²SCAN", "starting_structure": "a calculated one from the Alexandria database", "slab": {"atoms": 48, "thickness_A": 18.8, "surface_cell": {"a": 5.68, "b": 10.61, "gamma": 105.5}}}, "ground_state": {"method": "r²SCAN", "program": "dft", "energy_above_hull_meV_per_atom": 6, "magnetic_order": "none"}, "notes_on_the_results": {"notes": ["As cut, the slab seems to have an electric field inside, from a polar cut or from charge that passes between its sides, and it wasn't relaxed. Another termination of this face needn't have one. Such a field tilts a slab's levels, and makes its energy depend on its thickness. So its figures are unreliable, and none is given as a value."], "on_the_method": {"known_error": "None applies, since it gives no value."}}, "run_times": {"this_property": ["The learned potential PET-OMat, first guess at the structure, which DFT may not use (8 atoms): 10 s on 4 vCPUs (Intel Xeon).", "The learned potential PET-OMat, screening and relaxations of candidate slabs, 3 runs (at most 128 atoms): from 57 s (1 face) to 4.5 min (13 faces) on 16 vCPUs, summing to 6.6 min.", "r²SCAN relaxation in a fixed cell, 8 runs (cell with vacuum): from 35 s (48 atoms, 9 k-points, 5 steps) to 2.5 min (96 atoms, 6 k-points, 5 steps) on 16 vCPUs (AMD EPYC), summing to 11 min.", "r²SCAN single point, 15 runs: from 13 s (16 atoms, 99 k-points) to 2.2 min (48 atoms, 60 k-points, cell with vacuum) on 16 vCPUs (AMD EPYC), summing to 16 min.", "r²SCAN single point, 7 runs: from 23 s (8 atoms, 170 k-points) to 2.3 min (8 atoms, 1,260 k-points) on 4 vCPUs (AMD EPYC), summing to 5.6 min.", "r²SCAN single point with band energies, 4 runs (cell with vacuum): from 79 s (64 atoms, 16 k-points, bands at 16 k-points) to 4.2 min (96 atoms, 9 k-points, bands at 14 k-points) on 16 vCPUs (AMD EPYC), summing to 12 min.", "r²SCAN single point with band energies, 2 runs (8 atoms, bands at 1 k-point): 7 s (75 k-points) and 8 s (5×5×5 k-mesh) on 4 vCPUs (AMD EPYC).", "HSE06 single point, 5 runs: from 13 s (8 atoms, 75 k-points) to 5.0 min (64 atoms, 4 k-points, cell with vacuum) on 16 vCPUs (AMD EPYC), summing to 12 min.", "Together these used 16 vCPU-hours.", "These runs were for 5 cuts of its faces together."]}}